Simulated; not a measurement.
{"formula": "HfPtGa", "space_group": "P-62m", "property": "electric field gradients and quadrupole couplings", "method": {"name": "r²SCAN", "program": "dft", "known_error": "These runs use's own PAW data, which differ from the ground state's."}, "notes": ["The gradients are for atoms at rest. Vzz is the tensor's principal value of largest size. A coupling is the size of eQVzz/h, for the isotope's tabulated quadrupole moment Q (Stone, IAEA, INDC(NDS)-0833, 2021). A site's number counts its element's sites in the structure's order.", "Spin–orbit coupling is left out, which can move the gradients at and beside Hf and Pt. In our tests it moved some heavy elements' by next to nothing, and Bi's in Bi₂Se₃ by over half."], "caution": "Some of these results are doubtful; see the notes after them.", "structure": {"cell": {"a": 7.113, "c": 3.547}, "sites": [["Hf", "3f", 0.3953, 0, 0], ["Pt", "1a", 0, 0, 0], ["Pt", "2d", "1/3", "2/3", 0.5], ["Ga", "3g", 0.7343, 0, 0.5]], "relaxed_in": "r²SCAN", "starting_structure": "a calculated one from the Alexandria database"}, "values": {"sites": {"Hf": {"Vzz_1e21_V_per_m2": -10.1, "asymmetry": 0.82, "isotope": "177Hf", "quadrupole_coupling_size_MHz": 827, "highest_NQR_line_MHz": 165}, "Pt1": {"Vzz_1e21_V_per_m2": 22.3, "asymmetry": 0.0, "Vzz_axis": "along c"}, "Pt2": {"Vzz_1e21_V_per_m2": 28.8, "asymmetry": 0.0, "Vzz_axis": "along c"}, "Ga": {"Vzz_1e21_V_per_m2": 2.68, "asymmetry": 0.87, "isotope": "69Ga", "quadrupole_coupling_size_MHz": 11.1, "highest_NQR_line_MHz": 6.2}}}, "ground_state": {"method": "r²SCAN", "program": "dft", "energy_above_hull_meV_per_atom": 12, "magnetic_order": "none"}, "notes_on_the_results": {"notes": ["By Löwdin's projections in the DFT code, Pt1's d orbitals hold 8.86 electrons, and dxy + dx²−y² − (dxz + dyz)/2 − dz² is −0.06, with z along the axis of Vzz; Pt2's d orbitals hold 8.85 electrons, and dxy + dx²−y² − (dxz + dyz)/2 − dz² is −0.04, with z along the axis of Vzz. These counts move charge from anions to cations, so they compare only between sites with like neighbours, and to about 0.03 electron. A positive imbalance makes Vzz more positive, but uneven p orbitals, which aren't counted, often outweigh it.", "The gradient at Pt1 and Pt2 is what is left of large parts that cancel.", "At Hf and Ga, a coarser mesh of k-points may change the gradient by up to a quarter, or by 0.04 × 10²¹ V/m² where it is small.", "We haven't compared a gradient at Pt1 and Pt2 with measurement, so the known error doesn't cover it.", "Where the asymmetry is near 1, Vzz's sign and axis say little.", "The remaining notes are on the crystal's structure and ground state.", "The crystal lies 12 meV per atom above another structure of this formula, one from the Materials Project in space group P-62c."]}, "run_times": {"this_property": ["r²SCAN single point with electric field gradients (9 atoms, 3,312 k-points): 92 s on 4 vCPUs (Intel Xeon).", "r²SCAN single point with electric field gradients on a coarser k-mesh as a check (9 atoms, 1,458 k-points): 1.9 min on 4 vCPUs (Intel Xeon).", "r²SCAN single point (9 atoms, 686 k-points): 59 s on 4 vCPUs (Intel Xeon).", "Together these used 17 vCPU-minutes."]}}